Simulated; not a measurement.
{"formula": "Ca2P2S6", "space_group": "P2_1/c", "property": "dielectric response", "method": {"name": "r²SCAN perturbation theory, at 0 K", "program": "dft", "known_error": "In our tests against measurements, in r²SCAN, electronic permittivities of main-group and closed-shell compounds were typically 4% too high (65 crystals), and static ones under 20 were 4% off (85, mostly measured at room temperature)."}, "notes": ["The indices and the reflectance, at normal incidence, hold well below the gap and above the vibrations, and the polarisability is by Clausius and Mossotti's relation. A single permittivity is a mean over directions, and the single index and the reflectance follow from the mean electronic permittivity. The principal indices are listed lowest first, and the birefringence is their spread.", "Tensors have x along a and y in the plane of a and b, and a Born tensor is that of the atom at its site's listed position, with a row for each direction of the field. An element's sites are numbered in the structure's order.", "The listed frequencies are harmonic, at Γ and transverse, with each degenerate set given once. Stability away from Γ wasn't calculated.", "The remaining notes are on the crystal's structure and ground state.", "The gap in r²SCAN is typically 20 to 30% too narrow, by our tests."], "caution": "Some of these results are doubtful; see the notes after them.", "structure": {"cell": {"a": 6.575, "b": 7.316, "c": 11.135, "beta": 124.07}, "sites": [["Ca", "4e", 0.2134, 0.1193, 0.2525], ["P", "4e", 0.1351, 0.6087, 0.0659], ["S", "4e", 0.0797, 0.1937, 0.9324], ["S", "4e", 0.2748, 0.6933, 0.9531], ["S", "4e", 0.3832, 0.0067, 0.7592]], "relaxed_in": "r²SCAN", "starting_structure": "a calculated one from the Materials Project"}, "values": {"static_permittivity": 10.1, "electronic_permittivity": 4.95, "ionic_permittivity": 5.1, "refractive_index": 2.23, "principal_refractive_indices": [2.214, 2.22, 2.244], "birefringence": 0.029, "reflectance_below_the_gap": 0.144, "electronic_polarisability_Å3_per_formula_unit": 30.1, "static_permittivity_tensor": [[9.72, 0, 0.01], [0, 8.83, 0], [0.01, 0, 11.6]], "electronic_permittivity_tensor": [[4.94, 0, -0.04], [0, 4.9, 0], [-0.04, 0, 5.02]], "born_charges_e": [{"site": "Ca", "mean": 2.53, "tensor": [[2.57, -0.03, -0.11], [0.19, 2.5, -0.19], [0.11, -0.51, 2.53]]}, {"site": "P", "mean": 2.12, "tensor": [[2.32, -0.37, -0.17], [-0.42, 1.99, -0.5], [-0.22, -0.29, 2.07]]}, {"site": "S1", "mean": -1.59, "tensor": [[-1.54, 0.48, 0.3], [0.46, -1.97, -0.21], [0.25, -0.21, -1.27]]}, {"site": "S2", "mean": -1.53, "tensor": [[-1.87, -0.02, 0.27], [-0.12, -1.16, 0.1], [0.2, -0.09, -1.56]]}, {"site": "S3", "mean": -1.53, "tensor": [[-1.49, 0.07, -0.29], [0.17, -1.36, -0.33], [-0.34, -0.46, -1.75]]}], "infrared_active_frequencies_cm-1": [69, 91, 101, 122, 126, 131, 140, 146, 149, 161, 162, 178, 184, 195, 199, 231, 241, 251, 256, 290, 299, 447, 449, 579, 592, 608, 609], "permittivity_that_each_adds": [0.02, 0.34, 0.02, 0.62, 0.0, 1.22, 0.07, 0.32, 0.55, 0.08, 0.47, 0.23, 0.19, 0.01, 0.05, 0.0, 0.14, 0.01, 0.04, 0.14, 0.19, 0.05, 0.04, 0.15, 0.04, 0.04, 0.08], "other_optical_frequencies_cm-1": [76, 96, 105, 111, 115, 128, 133, 142, 145, 157, 165, 177, 194, 202, 214, 224, 227, 231, 265, 267, 277, 280, 387, 389, 560, 561, 577, 587, 594, 609], "highest_polar_longitudinal_frequency_cm-1": 625}, "ground_state": {"method": "r²SCAN", "program": "dft", "energy_above_hull_meV_per_atom": 0, "magnetic_order": "none"}, "notes_on_the_results": {"notes": ["The k-mesh may be coarse for the vibrations. It wasn't refined further, since a small error in their forces would change the static permittivity by under 4%.", "Of the 5.10 that the ions add to the mean permittivity, 1.22 comes from the vibration at 131 cm⁻¹ (kinetic energy 50% Ca and 42% S), 0.62 from that at 122 cm⁻¹ (64% S and 34% Ca) and 0.55 from that at 149 cm⁻¹ (67% Ca and 24% S). The lowest vibration that adds 0.1 or more is at 91 cm⁻¹ (58% S, 28% P and 15% Ca), and adds 0.34. The polar vibrations' mean frequency, weighted by what each adds and taken over inverse squares, is 145 cm⁻¹.", "The lowest optical vibration's kinetic energy is 58% S, 30% Ca and 12% P, and the highest one's 65% P and 34% S.", "The structure's symmetry forbids piezoelectricity."]}, "run_times": {"this_property": ["r²SCAN DFPT Γ-point phonons, permittivity and Born charges with their ground state (20 atoms, 24 k-points, further k-points of its own for the field's response): 45 s on 16 vCPUs (AMD EPYC)."]}}